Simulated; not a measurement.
{"formula": "CsFeScSe3", "space_group": "Cmcm", "property": "band gap", "method": {"name": "HSE06, without phonons or spin–orbit coupling", "program": "dft", "known_error": "In our tests on 44 magnetic insulators of 3d metals, HSE06 missed the measured gap, mostly an edge of absorption, by 0.7 eV on average, and was usually too wide."}, "notes": ["Whether the gap is direct is judged in the zone of the magnetic cell, which is twice as large as the crystal's primitive cell and folds its bands.", "HSE06 can open a false gap in a magnetic chalcogenide, pnictide or intermetallic compound of V, Cr, Fe, Co or Ni that is really a metal, or make a real gap far too wide: in one of our tests three times the measured one.", "The remaining notes are on the crystal's structure and ground state.", "r²SCAN+rVV10 can give a metal moments that are too large, or that the real one lacks, and can choose the wrong order.", "r²SCAN puts the magnetic metals Cr, Fe and Co too low in energy beside many of their compounds, so this crystal's energy above the hull may be too high."], "caution": "The crystal's structure or ground state is in some doubt; see the notes after the results.", "values": {"band_gap_eV": 1.77, "gap_type": "direct", "least_direct_gap_eV": 1.77}, "structure": {"cell": {"a": 3.972, "b": 15.992, "c": 10.322}, "sites": [["Cs", "4c", 0, 0.2556, 0.25], ["Fe", "4c", 0, 0.5306, 0.25], ["Sc", "4a", 0, 0, 0], ["Se", "4c", 0, 0.9414, 0.25], ["Se", "8f", 0, 0.3876, 0.5538]], "relaxed_in": "r²SCAN+rVV10", "starting_structure": "a calculated one, made by putting other elements into a structure from the Materials Project or the Crystallography Open Database and relaxing it with the learned potential PET-OMat"}, "ground_state": {"method": "r²SCAN+rVV10", "program": "dft", "energy_above_hull_meV_per_atom": 27, "band_gap_eV": 0.0, "magnetic_order": "antiferromagnetic"}, "notes_on_the_results": {"notes": ["The structure was relaxed as a metal's, since r²SCAN+rVV10 leaves it no gap.", "The remaining notes are on the crystal's structure and ground state.", "The ground state's bands, in r²SCAN+rVV10, touch or overlap only slightly, and that functional can close a real gap."]}, "run_times": {"this_property": ["HSE06 single point with band energies (24 atoms, 24 k-points, bands at 5 k-points, spin-polarised): 2.0 min on 32 vCPUs (Intel Xeon)."]}}